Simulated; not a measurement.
{"material": "amorphous Zn₄₆Al₂₇Hf₁₅In₁₂ oxide", "family": "amorphous oxide semiconductors", "design": {"base": "Zn", "second": "In", "second_percent": 12, "third": "Al", "third_percent": 27, "fourth": "Hf", "fourth_percent": 15}, "nominal_atomic_percent": {"Al": 11.51, "Hf": 6.4, "In": 5.12, "O": 57.36, "Zn": 19.62}, "method": "One cell of this glass, which learned potentials quenched from the melt and DFT then relaxed. One cell's values scatter about the glass's. Springs kept the hot anions from pairing. So fast a quench leaves more disorder than a real glass has, and the composition may really crystallise or unmix. VASP then calculated the cells in r²SCAN+rVV10 at one k-point, without spin. A cell counts as relaxed if no force is over 0.15 eV/Å. A learned potential proposes how the ions follow a strain or a field, and directions in which it slides are pinned. That can leave one cell's modulus a fifth too high. The moduli are Voigt's averages, an upper bound. Neighbours are counted within 1.32 times the cation's usual distance to its three nearest anions, and their means are over the cations. The mean bond length averages each kind of bond's median. The formation energy is from the elements' crystals and molecules, whose runs had their own cutoff and k-meshes, with no correction. The electrons' responses are plain r²SCAN's. The spectrum is of independent electrons on a finer mesh, with the empty bands raised by HSE06's shift. Tauc's line is fitted where α is 30,000 to 200,000 per cm, and no gap is given where it ends well below the cells' lowest transitions. The index is at 633 nm, from ε∞ in a finite field, with that spectrum's dispersion.", "check_against_measurements": {"summary": "Against measurements on dense films and bulk glasses of oxides and oxynitrides, this method's mean error, and its root-mean-square error in a change, were: density 1% low and 5% (45 cases); Young's modulus 18% low and 21% (29 cases); index 1% high and 3% (34 cases); dielectric constant κ 3% low and 37% (76 cases); Tauc gap 13% low and 23% (31 cases, and 1 with no value). Over amorphous materials of all sorts, they were 1% high and 2% for 50 bond lengths, and 1% high and 13% for 53 coordination numbers. No formation energy or thermal conductivity was compared.", "properties": {"density": {"bar": "met", "least_change_taken_as_resolved": "12%"}, "Young's modulus": {"bar": "missed, with an error in a change of 21% (23% among films), against a bar of 11% and 64% for predicting no change", "least_change_taken_as_resolved": "26%"}, "refractive index": {"bar": "missed, with an error in a change of 4.1% among films, against a bar of 3.5% and 19% for predicting no change", "least_change_taken_as_resolved": "7%"}, "dielectric constant κ": {"bar": "missed, with an error in a change of 37% (45% among films), against a bar of 15% and 90% for predicting no change", "least_change_taken_as_resolved": "57%"}, "mean bond length": {"bar": "missed, with an error in a change of 2.7% among films, against a bar of 2% and 22% for predicting no change", "least_change_taken_as_resolved": "4%"}, "mean coordination number": {"bar": "missed, with an error in a change of 13% (15% among films), against a bar of 10% and 69% for predicting no change", "least_change_taken_as_resolved": "17%"}}}, "atoms_in_the_cell": {"Al": 11, "Hf": 7, "In": 5, "O": 57, "Zn": 19}, "density_g_per_cm3": 5.931, "youngs_modulus_gpa": 110.17, "mean_coordination": 4.69, "mean_bond_length_angstrom": 1.988, "formation_energy_ev_per_atom": -2.486, "static_dielectric_constant": 12.929, "refractive_index": 1.936, "bulk_modulus_gpa": 98.116, "shear_modulus_gpa": 41.958, "electronic_dielectric_constant": 3.628, "hse06_gap_between_levels_at_gamma_ev": 3.358, "failures": [], "structure_from_the_learned_potential": {"cubic_cell_side_angstrom": 10.629, "positions_angstrom": {"Al": [[0.871, 1.911, 7.821], [0.84, 5.976, 0.375], [3.351, 9.957, 7.545], [4.029, 2.487, 8.053], [8.708, 4.914, 9.841], [9.212, 9.97, 4.089], [0.413, 2.117, 3.664], [3.394, 8.929, 4.426], [8.506, 9.518, 7.516], [6.925, 6.084, 5.702], [9.268, 1.351, 6.565]], "Hf": [[7.653, 9.197, 0.606], [4.947, 0.475, 10.153], [3.976, 1.415, 4.904], [2.939, 7.58, 9.397], [6.586, 9.285, 4.983], [6.151, 8.021, 8.517], [8.124, 3.812, 4.442]], "In": [[0.611, 5.126, 3.917], [0.845, 9.342, 6.234], [0.75, 8.411, 2.362], [6.51, 1.247, 2.493], [2.594, 0.942, 2.168]], "O": [[3.127, 10.363, 5.863], [5.851, 1.879, 8.606], [8.225, 8.46, 9.26], [10.383, 8.64, 4.278], [2.276, 2.897, 7.759], [7.912, 2.736, 2.727], [2.119, 1.928, 3.955], [8.459, 5.227, 5.904], [10.206, 0.618, 3.527], [5.796, 10.18, 1.394], [10.017, 2.789, 7.496], [6.241, 9.745, 9.663], [6.868, 9.12, 6.996], [2.207, 8.058, 5.378], [4.853, 2.354, 3.344], [7.612, 10.046, 3.317], [4.965, 6.922, 9.788], [6.907, 4.953, 9.969], [0.439, 5.881, 5.842], [1.123, 10.277, 1.34], [6.304, 4.834, 4.597], [5.745, 2.061, 0.618], [2.746, 6.249, 7.887], [5.754, 0.488, 5.291], [0.419, 0.744, 6.533], [9.391, 8.535, 1.621], [2.708, 6.324, 0.326], [7.671, 7.518, 4.955], [2.832, 5.226, 4.175], [0.938, 6.285, 2.198], [4.638, 4.953, 1.823], [9.387, 5.67, 8.476], [3.663, 0.754, 8.506], [8.73, 10.328, 5.743], [6.967, 7.416, 1.314], [6.163, 6.34, 7.263], [1.858, 9.278, 8.246], [4.993, 8.28, 4.614], [10.283, 3.34, 4.588], [4.334, 8.617, 7.977], [3.759, 10.417, 3.387], [0.294, 2.542, 1.884], [3.479, 9.555, 10.573], [8.633, 0.548, 8.062], [7.961, 2.314, 5.798], [1.056, 4.425, 10.148], [4.552, 2.648, 6.371], [4.198, 3.885, 9.225], [9.121, 5.196, 3.162], [0.82, 7.538, 10.052], [8.779, 3.175, 10.293], [9.582, 5.609, 0.576], [0.635, 1.24, 9.491], [8.503, 0.427, 0.567], [2.915, 8.13, 2.756], [9.839, 8.375, 7.146], [3.079, 1.932, 0.473]], "Zn": [[4.636, 4.331, 3.745], [9.995, 4.627, 6.99], [10.044, 0.63, 1.575], [8.676, 6.704, 2.018], [1.584, 10.199, 10.003], [6.401, 1.699, 6.729], [1.243, 2.671, 0.109], [6.846, 2.937, 9.92], [5.387, 5.237, 8.622], [9.259, 3.726, 1.609], [5.821, 6.027, 0.741], [9.224, 1.411, 9.63], [9.944, 7.448, 8.9], [4.292, 3.491, 0.631], [3.085, 6.192, 2.292], [2.435, 6.239, 5.957], [9.52, 7.123, 5.543], [4.252, 9.092, 1.761], [2.309, 4.61, 8.741]]}}, "structure_relaxed_by_dft": {"cubic_cell_side_angstrom": 10.617, "positions_angstrom": {"Al": [[0.859, 1.907, 7.805], [0.847, 5.975, 0.384], [3.344, 9.95, 7.537], [4.014, 2.495, 8.038], [8.712, 4.922, 9.829], [9.205, 9.933, 4.065], [0.41, 2.105, 3.674], [3.395, 8.906, 4.414], [8.491, 9.5, 7.494], [6.911, 6.087, 5.687], [9.246, 1.341, 6.545]], "Hf": [[7.618, 9.201, 0.626], [4.934, 0.497, 10.136], [3.966, 1.414, 4.903], [2.943, 7.59, 9.388], [6.58, 9.269, 4.963], [6.152, 8.016, 8.511], [8.108, 3.815, 4.434]], "In": [[0.622, 5.109, 3.917], [0.842, 9.327, 6.217], [0.754, 8.389, 2.34], [6.514, 1.258, 2.481], [2.598, 0.941, 2.169]], "O": [[3.115, 10.358, 5.856], [5.836, 1.876, 8.599], [8.206, 8.454, 9.26], [10.384, 8.615, 4.274], [2.26, 2.902, 7.737], [7.908, 2.748, 2.712], [2.119, 1.927, 3.962], [8.443, 5.221, 5.9], [10.204, 0.602, 3.522], [5.771, 10.187, 1.389], [9.985, 2.775, 7.492], [6.222, 9.729, 9.668], [6.857, 9.093, 6.976], [2.212, 8.049, 5.376], [4.843, 2.339, 3.338], [7.6, 10.032, 3.292], [4.961, 6.918, 9.778], [6.908, 4.958, 9.947], [0.448, 5.862, 5.836], [1.127, 10.271, 1.339], [6.293, 4.833, 4.586], [5.752, 2.067, 0.614], [2.755, 6.244, 7.882], [5.741, 0.472, 5.295], [0.409, 0.74, 6.519], [9.379, 8.548, 1.633], [2.715, 6.318, 0.323], [7.676, 7.514, 4.936], [2.834, 5.202, 4.178], [0.948, 6.261, 2.2], [4.639, 4.94, 1.829], [9.412, 5.676, 8.47], [3.647, 0.764, 8.494], [8.711, 10.299, 5.72], [6.946, 7.423, 1.338], [6.151, 6.338, 7.249], [1.855, 9.261, 8.233], [4.989, 8.248, 4.607], [10.259, 3.333, 4.589], [4.334, 8.62, 7.974], [3.754, 10.398, 3.39], [0.308, 2.541, 1.893], [3.47, 9.53, 10.543], [8.6, 0.542, 8.04], [7.947, 2.3, 5.773], [1.06, 4.419, 10.16], [4.543, 2.659, 6.359], [4.189, 3.876, 9.214], [9.122, 5.192, 3.169], [0.829, 7.562, 10.074], [8.787, 3.181, 10.276], [9.577, 5.621, 0.58], [0.626, 1.231, 9.473], [8.476, 0.438, 0.568], [2.906, 8.114, 2.751], [9.831, 8.368, 7.146], [3.1, 1.908, 0.466]], "Zn": [[4.628, 4.317, 3.748], [9.983, 4.615, 6.984], [10.029, 0.622, 1.568], [8.659, 6.707, 2.037], [1.568, 10.175, 9.993], [6.391, 1.685, 6.731], [1.248, 2.655, 0.108], [6.851, 2.944, 9.904], [5.367, 5.24, 8.609], [9.264, 3.738, 1.603], [5.808, 6.028, 0.743], [9.2, 1.407, 9.606], [9.942, 7.465, 8.91], [4.296, 3.492, 0.629], [3.089, 6.171, 2.29], [2.443, 6.231, 5.955], [9.521, 7.097, 5.546], [4.238, 9.069, 1.739], [2.293, 4.609, 8.731]]}}, "run_times": ["melt and quench on the learned potential PET-MAD-S 1.6 (with VASP's single points, to correct its pressure), 6 runs (96 to 99 atoms): 1,703 to 3,524 s each on 16 vCPUs (AMD EPYC, Intel Xeon).", "r²SCAN+rVV10 relaxation in VASP, 6 runs (96 to 99 atoms): 576 to 3,754 s each on 16 vCPUs (AMD EPYC, Intel Xeon).", "r²SCAN response to a field in VASP, 4 runs (96 to 99 atoms): 1,487 to 3,943 s each on 16 vCPUs (AMD EPYC).", "r²SCAN+rVV10 force constants in VASP, 4 runs (96 to 99 atoms): 1,239 to 6,516 s each on 16 vCPUs (AMD EPYC, Intel Xeon).", "r²SCAN+rVV10 elastic constants in VASP, 6 runs (96 to 99 atoms): 1,910 to 4,744 s each on 16 vCPUs (AMD EPYC, Intel Xeon).", "HSE06 levels in VASP, 4 runs (96 to 99 atoms): 142 to 299 s each on 16 vCPUs (AMD EPYC, Intel Xeon).", "r²SCAN optical spectrum in VASP, 4 runs (96 to 99 atoms): 1,187 to 1,824 s each on 16 vCPUs (AMD EPYC, Intel Xeon)."]}